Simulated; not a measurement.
{"formula": "SrAuVTe3", "space_group": "P2_1/m", "property": "relaxed structure and formation energy", "method": {"name": "r²SCAN+rVV10", "program": "dft"}, "notes": ["A learned potential took the relaxation's first steps, and DFT finished it. No distortion of lower symmetry was looked for, except any that an order of spins or orbitals brings, so the crystal may be unstable against one.", "The values with spin–orbit coupling rest on a further run, with no atom moved and the spins started along c. All the others leave it out.", "The hull is built from a list of measured and predicted phases of these elements, in the same method. Most of those were relaxed by a learned potential and then loosely by DFT, which in a few left the potential's cell as it was.", "In our tests the cohesive energies of 22 transition metals missed by 0.4 eV per atom on average, and a compound carries its elements' errors in proportion.", "The states at the Fermi level are averaged over about 0.1 eV.", "A label such as Te1 counts that element's sites, in the structure's order.", "Our list of phases has no other structure of this formula, so none was compared.", "r²SCAN+rVV10 can give a metal moments that are too large, or that the real one lacks, and can choose the wrong order."], "structure": {"cell": {"a": 8.118, "b": 4.221, "c": 9.792, "beta": 103.41}, "sites": [["Sr", "2e", 0.202, 0.25, 0.2654], ["Au", "2e", 0.083, 0.25, 0.5882], ["V", "2e", 0.6724, 0.25, 0.1644], ["Te", "2e", 0.1074, 0.25, 0.8714], ["Te", "2e", 0.5633, 0.25, 0.8663], ["Te", "2e", 0.7073, 0.25, 0.4538]], "relaxed_in": "r²SCAN+rVV10", "before_relaxation": {"source": "a calculated one from the Open Quantum Materials Database", "space_group": "P2_1/m", "cell": {"a": 8.041, "b": 4.217, "c": 9.996, "beta": 103.78}, "sites": [["Sr", "2e", 0.2116, 0.25, 0.2775], ["Au", "2e", 0.0767, 0.25, 0.5977], ["V", "2e", 0.6752, 0.25, 0.1658], ["Te", "2e", 0.1053, 0.25, 0.8746], ["Te", "2e", 0.5633, 0.25, 0.8727], ["Te", "2e", 0.7024, 0.25, 0.4472]]}}, "values": {"formation_energy_eV_per_atom": -0.835, "energy_above_hull_meV_per_atom": 119, "cohesive_energy_eV_per_atom": 3.87, "band_gap_eV": 0.0, "states_at_fermi_level_per_eV_per_atom": 0.58, "unenhanced_sommerfeld_coefficient_mJ_per_K2_per_mol_of_atoms": 1.36, "density_g_per_cm3": 7.31, "volume_Å3_per_atom": 27.2, "magnetic_order": "ferromagnetic", "kind_of_order_is_decided_in_this_method": true, "net_moment_μB_per_formula_unit": 2.04, "formation_energy_with_spin_orbit_eV_per_atom": -0.83, "band_gap_with_spin_orbit_eV": 0.0, "states_at_fermi_level_with_spin_orbit_per_eV_per_atom": 0.59, "dimensions_of_bonding": 3, "is_polar": false, "nearest_neighbours_Å": {"Au–Te": 2.73, "V–Te": 2.78, "Sr–Te": 3.3}, "neighbours": {"Sr": "8 Te at 3.30 to 4.09 Å and 3 Au (1 at 3.51 and 2 at 3.66 Å) [1 more Te at 4.79 Å]", "Au": "4 Te (1 at 2.73, 2 at 2.80 and 1 at 3.03 Å), 2 Au at 2.86 Å, 2 V at 3.47 Å and 1 Sr at 3.51 Å", "V": "6 Te at 2.78 to 2.85 Å and 2 Au at 3.47 Å [VTe₆ octahedron, angles 81 to 102°]", "Te1": "1 Au at 2.73 Å, 2 V at 2.84 Å and 3 Sr (2 at 3.32 and 1 at 3.75 Å)", "Te2": "3 V (2 at 2.82 and 1 at 2.85 Å) and 2 Sr at 3.30 Å", "Te3": "1 V at 2.78 Å, 3 Au (2 at 2.80 and 1 at 3.03 Å) and 3 Sr (2 at 3.41 and 1 at 4.09 Å)"}, "lowest_mixture_of_other_formulas": [{"formula": "VTe2", "space_group": "Pa-3", "share_of_atoms": 0.5, "formation_energy_eV_per_atom": -0.547, "structure_is_by_analogy": true}, {"formula": "SrTe", "space_group": "Fm-3m", "share_of_atoms": 0.333, "formation_energy_eV_per_atom": -2.04, "structure_is_from": "the Materials Project"}, {"formula": "Au", "share_of_atoms": 0.167}], "energy_above_that_mixture_meV_per_atom": 119}, "notes_on_the_results": {"notes": ["Through its 8 Te, Sr shares faces with 2 Sr and 1 V, edges with 4 Sr, 3 Au and 3 V, and corners with 6 Au and 6 V. Through its 4 Te, Au shares edges with 3 Sr, 2 Au and 2 V, and corners with 6 Sr, 2 Au (Au–Te–Au 98°) and 1 V. Through its 6 Te, V shares a face with 1 Sr, edges with 3 Sr, 2 Au and 4 V, and corners with 6 Sr and 1 Au.", "The formation energy is relative to fcc Sr (ferromagnetic in r²SCAN+rVV10, unlike the real metal; the moments lower that metal by about 8 meV per Sr atom), fcc Au, bcc V and trigonal Te."], "on_the_method": {"known_error": "On compounds with a large volume per atom in our tests, it missed measured formation enthalpies by 0.06 eV per atom and volumes by 1.7% on average. Its competing phases and elements may have used any of our builds. Put on one zero, their energies agreed within 0.13 meV per atom in nine of ten, but about one magnetic run in fifty ended in another state."}}, "run_times": {"relaxation_and_ground_state": ["The learned potential PET-OMat, first guess at the structure, which DFT may not use (12 atoms): 7 s on 4 vCPUs (Intel Xeon).", "r²SCAN+rVV10 single point (12 atoms, 30 k-points, spin-polarised): 22 s on 4 vCPUs (Intel Xeon).", "r²SCAN+rVV10 single point, 18 runs: from 13 s (12 atoms, 144 k-points, spin-polarised, light settings) to 2.6 min (48 atoms, 70 k-points, spin-polarised) on 16 vCPUs (AMD EPYC), summing to 13 min.", "r²SCAN+rVV10 relaxation (12 atoms, 120 k-points, spin-polarised, 8 steps): 57 s on 16 vCPUs (AMD EPYC).", "r²SCAN+rVV10 single point with band energies, 2 runs (12 atoms, 280 k-points, spin-polarised): 44 s (bands at 22 k-points) and 55 s (bands at 206 k-points) on 16 vCPUs (AMD EPYC).", "r²SCAN+rVV10 single point with density of states (12 atoms, 70 k-points, 560-point k-mesh for the density of states, spin-polarised): 30 s on 16 vCPUs (AMD EPYC).", "r²SCAN+rVV10+SOC single point with density of states (12 atoms, 70 k-points, 560-point k-mesh for the density of states): 1.9 min on 16 vCPUs (AMD EPYC).", "Together these used 4.7 vCPU-hours."]}}